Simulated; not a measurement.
{"formula": "Y2NiGe2", "space_group": "C2/m", "property": "electric field gradients and quadrupole couplings", "method": {"name": "r²SCAN", "program": "our DFT code", "known_error": "In our tests on 74 crystals, none a known magnet or with a U, 83 quadrupole couplings lay typically 10% from the measured ones, but small ones can be far off, and in four salts with nearly degenerate d orbitals Fe's Mössbauer splittings were mostly 1.6 to 3 times too large."}, "notes": ["The gradients are for atoms at rest. Vzz is the tensor's principal value of largest size. A coupling is the size of eQVzz/h, for the isotope's tabulated quadrupole moment Q (Stone, IAEA, INDC(NDS)-0833, 2021). A site's number counts its element's sites in the structure's order.", "The gradient at Ni is less sure than the known error says. In our repeats of gradients over 0.3 × 10²¹ V/m² that passed our other checks, our DFT code's and VASP's sizes differed by over a quarter at 17 of 48 sites of Ni and 12 of 44 of Ir, against 4% of all others.", "The gradients are those of the magnetic state, whose order, uneven filling of the orbitals or slight distortion can give a site a gradient or an asymmetry that the structure's symmetry forbids. Where it makes a site's atoms differ, the largest is given. An NQR line leaves out the hyperfine field of that order, which would split it.", "The remaining notes are on the crystal's structure and ground state.", "r²SCAN can give a metal moments that are too large, or that the real one lacks, and can choose the wrong order."], "caution": "Some of these results are doubtful; see the notes after them.", "structure": {"cell": {"a": 10.424, "b": 4.209, "c": 10.205, "beta": 118.22}, "sites": [["Y", "4i", 0.0079, 0, 0.3313], ["Y", "4i", 0.188, 0, 0.1063], ["Ni", "4i", 0.2742, 0, 0.6482], ["Ge", "4i", 0.3459, 0, 0.4366], ["Ge", "4i", 0.4884, 0, 0.1235]], "relaxed_in": "r²SCAN", "starting_structure": "a calculated one from the Open Quantum Materials Database"}, "values": {"sites": {"Y1": {"Vzz_1e21_V_per_m2": 1.04, "asymmetry": 0.55}, "Y2": {"Vzz_1e21_V_per_m2": -2.23, "asymmetry": 0.67}, "Ni": {"Vzz_1e21_V_per_m2": -2.42, "asymmetry": 0.76, "isotope": "61Ni", "quadrupole_coupling_size_MHz": 9.48, "highest_NQR_line_MHz": 5.18}, "Ge1": {"Vzz_1e21_V_per_m2": 11.6, "asymmetry": 0.39, "Vzz_axis": "along a", "isotope": "73Ge", "quadrupole_coupling_size_MHz": 54.9, "highest_NQR_line_MHz": 9.04}, "Ge2": {"Vzz_1e21_V_per_m2": 10.6, "asymmetry": 0.34, "Vzz_axis": "along c (towards a neighbouring Ge)", "isotope": "73Ge", "quadrupole_coupling_size_MHz": 50.3, "highest_NQR_line_MHz": 8.31}}}, "ground_state": {"method": "r²SCAN", "program": "our DFT code", "energy_above_hull_meV_per_atom": 10, "magnetic_order": "ferromagnetic", "kind_of_order_is_decided_in_this_method": false}, "notes_on_the_results": {"notes": ["By Löwdin's projections, Ge1's p orbital along the axis of Vzz holds 0.92 electrons, and the two across it 1.14 each on average; Ge2's p orbital along the axis of Vzz holds 0.91 electrons, and the two across it 1.16 each on average. These counts move charge from anions to cations, so they compare only between sites with like neighbours, and to about 0.03 electron. In our tests such counts followed large changes of a gradient, but not always those of about 10%.", "At Y1, Y2 and Ni, a coarser mesh of k-points may change the gradient by up to a quarter, or by 0.04 × 10²¹ V/m² where it is small.", "The remaining notes are on the crystal's structure and ground state.", "The magnetic order is undecided, since the lowest states are too close to rank with confidence."]}, "run_times": {"this_property": ["Our DFT code, r²SCAN single point with electric field gradients, 2 runs (10 atoms, spin-polarised): 1.9 min (960 k-points) and 3.7 min (2,304 k-points) on 16 vCPUs (AMD EPYC).", "Our DFT code, r²SCAN single point (10 atoms, 512 k-points, spin-polarised): 67 s on 16 vCPUs (AMD EPYC).", "Together these used 1.8 vCPU-hours."]}}